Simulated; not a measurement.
{"property": "XPS core-level shifts at a defect", "host": "diamond", "formula": "C", "space_group": "Fd-3m", "defect": "Al on a site of C next to Mg on a site of C", "symbol": "Al_C–Mg_C(-1)", "charge": -1, "series": ["Core-level shifts of Mg in diamond", "Core-level shifts of Al in diamond", "Core-level shifts of the host's atoms around a guest on a site of C next to Mg on a site of C in diamond"], "method": "Every value is calculated by DFT, and not measured, in the plane-wave PAW program VASP 6.6.1. The cell has 216 sites, on a lattice from r²SCAN in our DFT code, with one mean-value k-point, a cutoff of 410 eV and the PAW files Al_GW, C and Mg_GW. The start is the lowest state of this charge in an earlier search of many sites, shapes and spins, in r²SCAN and HSE06. Its relaxation is in the meta-GGA r²SCAN, as a closed shell. That state's bonds, charges and core levels are used to choose at most three atoms, within 5.5 Å of the defect. On that structure, r²SCAN, the screened hybrid HSE06 and the GGA PBEsol give each one's binding energy as the difference of two total energies (ΔSCF), without and with a whole core hole. Its electron leaves the cell, the valence electrons relax, and the atoms and the other core electrons are held. The hole has no spin, and there is no spin–orbit coupling. Such an energy holds a constant of the PAW file, so only its shift is given, from a reference in the same supercell. Our own code aligns each cell with the perfect one by its far atoms' core levels, and takes out the potential of a charged defect's images, as Kumagai and Oba's point charges (Phys. Rev. B 89, 195205) in the crystal's calculated static permittivity. The warm-ups start from neutral atoms' density, which in a charged cell draws a harmless warning from VASP's mixer (BRMIX).", "definitions": "A positive shift is to a higher binding energy. It's that between two peaks of one sample, with one Fermi level, in the limit of few defects. A defect that moves the Fermi level also moves all the peaks together, which isn't counted. A charged defect's own potential is counted, with no screening by free carriers or by a nearby defect of the other sign. The initial-state part is from the Kohn–Sham core level in the ground state, and the screening part is the rest, which is negative where the electrons screen the hole better than at the reference. The final state is the one that an SCF with a closed shell reached, and there are no satellites, widths or intensities. Few atoms lie beside a dilute defect, so a shift doesn't show that its peak could be seen. A small v is a vacancy.", "lab_check": "This method missed its lab check, whose mark was a mean miss of 25%. On 36 shifts of a host's atom with one or two known bonds changed, r²SCAN's mean miss was 0.63 eV, or 56% of the measured shifts' mean size (59% in HSE06 and 52% in PBEsol). Of the 34 that were measured at 0.3 eV or more, it gave 33 the right sign and 1 almost no shift, but it gave the smaller shift of Si–H in silicon the wrong sign. All are lines of O, C, Si, Ge or As, so no metal's line was checked, and none was measured at a lone defect in a bulk crystal. They are of the same bond at a surface, at an interface or in a film, where its strain, screening and charge differ. Our shift was too large in 13 of the 14 where our defect was charged (mostly O–H), and too small in 15 of the 22 where it was neutral. On 6 shifts between two forms of a guest, mostly in heavily doped or implanted samples, r²SCAN's mean miss was 2.55 eV (89%), with every sign right. Most of that miss is from two shifts in SiO₂ between forms of opposite charge, which it made about 2.5 times too large.", "known_error": "In our tests in r²SCAN, a cell about twice as large moved 35 shifts at 16 charged defects by a mean 0.02 eV (1.5% of their mean size) and at most 0.08, and 12 shifts at 6 neutral ones by a mean 0.04 eV (6%) and at most 0.15, at a deep defect in silicon. A cutoff of 600 eV with harder PAW files for the light elements moved 20 shifts by a mean 0.01 eV (0.7%). Like atoms' core levels in the perfect cells differ by up to 0.04 eV, and mostly by under 0.01, so a shift of under 0.1 eV means little. Searching 61 defects again, with three times the random moves, found a lower state at 7 of their 183 stable charges (4%).", "notes": ["A list of an atom's neighbours stops at twelve or fourteen, and may skip mere contacts, so more atoms can lie within its range of lengths.", "With one k-point, atoms that should be alike beside a deep defect in silicon can differ in their places and shifts, and the most shifted of them is the one given. This host has shown the same error.", "In our test on one pair of gas molecules, the frozen core of this PAW file for Mg made the Mg 2p shift 13% larger than all-electron ΔSCF's in PySCF.", "In our tests on a few gas molecules, the frozen core of this PAW file for Al put two Al 2p shifts a mean 0.15 eV (12%) off all-electron ΔSCF's in PySCF."], "lines": [{"line": "Mg 2p", "atom": "Mg1", "which": "the defect's own Mg", "neighbours_in_r²SCAN": "9 C at 1.82 to 2.10 Å and 1 Al at 2.19 Å", "against": "the line of Mg_C(-2) in the same crystal", "shift_eV": {"r²SCAN": 3.71, "HSE06": 3.83, "PBEsol": 3.57}, "agreement_between_methods": "The three methods agree on the sign. They span 0.26 eV, or 7% of their mean size.", "parts_in_r²SCAN_eV": {"initial_state": 3.63, "screening": 0.08}, "alignment_and_images_included_in_r²SCAN_eV": 0.68, "reference_sites_in_r²SCAN": [{"neighbours": "14 C at 1.83 to 2.56 Å"}]}, {"line": "Al 2p", "atom": "Al2", "which": "the defect's own Al", "neighbours_in_r²SCAN": "6 C at 1.87 to 2.27 Å and 1 Mg at 2.19 Å", "against": "the line of Al_C(-1) in the same crystal", "shift_eV": {"r²SCAN": 0.99, "HSE06": 1.06, "PBEsol": 0.9}, "agreement_between_methods": "The three methods agree on the sign. They span 0.16 eV, or 16% of their mean size.", "parts_in_r²SCAN_eV": {"initial_state": 1.11, "screening": -0.12}, "alignment_and_images_included_in_r²SCAN_eV": 0.03, "reference_sites_in_r²SCAN": [{"neighbours": "4 C at 1.77 Å"}]}, {"line": "C 1s", "atom": "C9", "which": "the C whose bonds the defect changes most, or one of several such, which is on or near a site of its own, 1.9 Å from the nearest part of the defect", "neighbours_in_r²SCAN": "3 C at 1.51 to 1.52 Å and 1 Al at 1.87 Å", "against": "the line of C in the perfect crystal", "shift_eV": {"r²SCAN": -3.22, "HSE06": -3.29, "PBEsol": -3.13}, "agreement_between_methods": "The three methods agree on the sign. They span 0.16 eV, or 5% of their mean size.", "parts_in_r²SCAN_eV": {"initial_state": -3.3, "screening": 0.08}, "alignment_and_images_included_in_r²SCAN_eV": -0.52, "reference_sites_in_r²SCAN": [{"neighbours": "4 C at 1.54 Å"}]}], "structure_in_r²SCAN": {"shape": "One Mg lies between the sites, with 9 C at 1.82 to 2.10 Å and 1 Al at 2.19 Å. One Al lies 0.46 Å from a 4-fold site of C, with 6 C at 1.87 to 2.27 Å and 1 Mg at 2.19 Å. A 4-fold site of C is empty, 1.11 Å from the Mg and 1.08 Å from the Al. Those two atoms are 2.19 Å apart.", "largest_force_eV_per_Å": 0.02, "triplet_above_the_closed_shell_at_this_structure_and_k_point_eV": 3.84, "nearest_and_most_shifted_atoms": {"columns": "atom, x, y and z (Å from the defect's middle), and initial-state shift (eV; Al 2p, C 1s and Mg 2p) from its own site in the perfect crystal, or for one of the defect's own atoms from its reference", "rows": ["Mg1 -0.634 -0.634 -0.634 +3.63", "Al2 0.629 0.629 0.629 +1.11", "C3 -0.935 -0.935 1.137 -2.58", "C4 -0.935 1.137 -0.935 -2.58", "C5 1.136 -0.937 -0.937 -2.58", "C6 -1.833 0.108 -1.833 +0.21", "C7 -1.833 -1.833 0.108 +0.21", "C8 0.110 -1.833 -1.833 +0.21", "C9 1.843 1.843 -0.118 -3.30", "C10 1.843 -0.118 1.843 -3.30", "C11 -0.117 1.844 1.844 -3.29", "C12 -2.707 -0.868 -0.868 +0.27", "C13 -0.868 -0.868 -2.707 +0.27", "C14 -0.868 -2.707 -0.869 +0.27", "C15 -1.817 0.002 1.866 -0.94", "C16 1.866 -1.817 0.002 -0.95", "C17 0.922 2.723 -0.930 -1.11", "C18 0.922 -0.930 2.723 -1.11"]}, "references": {"Al_C(-1)": "One Al lies on a 4-fold site of C, with 4 C at 1.77 Å.", "Mg_C(-2)": "One Mg lies on a 4-fold site of C, with 12 C at 1.83 to 2.56 Å."}, "primitive_cell_Å": ["0.0000 1.7799 -1.7799", "-1.7799 -1.7799 0.0000", "0.0000 1.7799 1.7799"], "supercell_matrix": [[-3, 0, 3], [-3, 0, -3], [-3, -6, -3]], "nearest_image_Å": 10.7}, "run_times": ["r²SCAN relaxation in VASP, with core levels and a triplet's single point, 3 runs (216 atoms): 411 to 596 s each on 16 vCPUs (AMD EPYC).", "r²SCAN relaxation of the perfect cell in VASP, with core levels and Bader charges (216 atoms): 156 s on 16 vCPUs (AMD EPYC).", "r²SCAN single point in VASP, and its Bader charges in critic2 (216 atoms): 141 s on 16 vCPUs (AMD EPYC).", "r²SCAN single points without a core hole and with each, in VASP, from a semilocal warm-up, 4 runs (216 atoms): 201 to 654 s each on 16 vCPUs (AMD EPYC, Intel Xeon).", "HSE06 single point without a core hole, in VASP, from a semilocal warm-up, 4 runs (216 atoms): 345 to 610 s each on 16 vCPUs (AMD EPYC).", "HSE06 single point with a core hole, in VASP, from a semilocal warm-up, 6 runs (216 atoms): 294 to 513 s each on 16 vCPUs (AMD EPYC, Intel Xeon).", "PBEsol single points without a core hole and with each, in VASP, from a semilocal warm-up, 4 runs (216 atoms): 91 to 201 s each on 16 vCPUs (AMD EPYC).", "PBEsol single point without a core hole, in VASP, from a semilocal warm-up (216 atoms): 80 s on 16 vCPUs (AMD EPYC)."]}